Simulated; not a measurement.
{"formula": "Lu3Al5O12", "space_group": "Ia-3d", "property": "doping limits", "method": {"name": "r²SCAN supercells of the charged native defects, at one k-point, corrected for their size, and set against HSE06's band edges", "program": "VASP 6.6.1, with our DFT code for the band edges and the permittivity, and pydefect 0.10.1 for the correction", "known_error": "Where two crystals' limits differed by 0.75 eV or more, the one with the lower value had reached the higher measured carrier density in 26 of 26 p-type pairs, mostly against three oxides, and 36 of 47 n-type ones, and in wide gaps the limits can be too hopeful by 0.7 eV or more."}, "notes": ["The limits are from vacancies of Lu, Al and O; interstitial Lu, Al and O; the antisites O on Lu, O on Al, Lu on O and Al on O. Net charges are in brackets, with any spin. With its electrons paired, each is taken at its usual charges, or, if it has none, at growing charges of both signs, up to one that is too great for it, and beyond 4 only as far as its ions' full charges lead. Unpaired electrons are tried where one of those states has a level for them. A listed state needn't be the defect's stable one anywhere in the gap, and at a high charge may include carriers that the host traps beside it. The supercell has 80 atoms, and its images lie 10.3 Å apart. There, at one mean-value k-point, away from Γ, VASP relaxed 82 defect structures with PBEsol, and then, with r²SCAN, each defect's best at each charge that it held. A relaxation stops, often at its first step in the second functional, once it is predicted to gain under 4 meV more in the first or 8 meV in the second, and that gain is counted. One that runs out of steps may have up to 50 meV left. The size correction (after Kumagai and Oba) uses a static permittivity of 11.7.", "A limit is the Fermi level at which the first of these native defects costs nothing, and says nothing of whether a dopant dissolves or is shallow.", "The remaining notes are on the crystal's structure and ground state.", "The gap in r²SCAN is typically 20 to 30% too narrow, by our tests."], "caution": "Some of these results are doubtful; see the notes after them.", "structure": {"cell": {"a": 11.898}, "sites": [["Lu", "24c", 0.125, 0, 0.25], ["Al", "16a", 0, 0, 0], ["Al", "24d", 0.375, 0, 0.25], ["O", "96h", 0.0298, 0.0522, 0.6495]], "relaxed_in": "r²SCAN", "starting_structure": "a calculated one from the Materials Project"}, "values": {"host_band_gap_eV": 6.64, "p_type_limit_above_valence_band_eV": 0.77, "n_type_limit_below_conduction_band_eV": 0.28, "growth_for_these_limits": "the best for each doping"}, "ground_state": {"method": "r²SCAN", "program": "our DFT code", "energy_above_hull_meV_per_atom": 0, "magnetic_order": "none"}, "notes_on_the_results": {"notes": ["Aligned by the mean electrostatic potential, HSE06's valence-band top lies 1.00 eV below r²SCAN's, and its conduction-band bottom 0.35 eV above r²SCAN's, whose gap is 5.29 eV with the supercell's settings. The chemical potentials are bounded by the crystal's competing phases, calculated in our DFT code with r²SCAN at 0 K, and by O₂ at 1000 K and 1 bar, with free energies from CODATA and the NIST-JANAF tables. Any lower form of its own formula is ignored.", "p-type limit: 0.77 eV, counted from the valence-band top into the gap. With the Fermi level there, the O vacancy (2+) costs nothing. This is in the growth that favours p-type doping most, with chemical potentials, counted from the elements at 0 K, of −8.27 eV for Lu, −6.62 eV for Al and −1.10 eV for O, in equilibrium with O₂ gas at 1000 K and 1 bar and solid Al₂O₃ from the Materials Project.", "In that growth, with the Fermi level at the valence-band top, the formation energies, in the order in which the donors would pin it, are −1.55 eV for the O vacancy (2+), −2.29 eV for Al on O (5+), −1.07 eV for interstitial Al (3+), −1.25 eV for Lu on O (5+), 0.60 eV for Al on O (4+, spin 1/2), 1.64 eV for Lu on O (4+, spin 1/2), 1.44 eV for interstitial Lu (3+), 4.05 eV for Al on O (3+), 5.45 eV for Lu on O (3+), 3.65 eV for interstitial Al (2+, spin 1/2), 1.88 eV for the O vacancy (+, spin 1/2), 4.05 eV for O on Al (2+, spin 1/2), 6.34 eV for interstitial Lu (2+, spin 1/2), 8.50 eV for Al on O (2+, spin 1/2), 5.14 eV for O on Al (+, spin 1), 10.50 eV for Lu on O (2+, spin 1/2), 7.10 eV for O on Lu (+, spin 1), 13.69 eV for Al on O (+) and 16.57 eV for Lu on O (+). Around the O vacancy (2+), its 2 nearest Al (at first 1.76 to 1.92 Å away) move by 0.2 to 0.9 Å outwards.", "n-type limit: 0.28 eV, counted from the conduction-band bottom into the gap. With the Fermi level there, the Lu vacancy (3−) costs nothing. This is in the growth that favours n-type doping most, with chemical potentials, counted from the elements at 0 K, of −1.36 eV for Lu, −0.14 eV for Al and −5.53 eV for O, in equilibrium with solid LuAl₃ from the Materials Project and solid Lu₂O₃ from the Materials Project.", "In that growth, with the Fermi level at the conduction-band bottom, the formation energies, in the order in which the acceptors would pin it, are −0.84 eV for the Lu vacancy (3−), −0.56 eV for the Al vacancy (3−), 1.61 eV for interstitial O (2−), 4.56 eV for O on Al (5−), 3.41 eV for the Al vacancy (2−, spin 1/2), 6.86 eV for O on Al (4−, spin 1/2), 3.46 eV for the Lu vacancy (2−, spin 1/2), 7.00 eV for O on Al (3−), 7.08 eV for Al on O (3−), 7.10 eV for O on Lu (3−), 7.14 eV for Al on O (2−, spin 1/2), 4.73 eV for interstitial O (−, spin 1/2), 9.90 eV for O on Al (2−, spin 1/2), 10.52 eV for O on Lu (2−, spin 1/2), 7.50 eV for Al on O (−), 10.51 eV for Lu on O (−, spin 1), 13.62 eV for O on Al (−) and 14.56 eV for O on Lu (−). For O on Lu (5−) and a lower form of O on Al (5−) there is only a rough estimate from PBEsol, by which each would pin the Fermi level later. Around the Lu vacancy (3−), its 8 nearest O (at first 2.28 to 2.40 Å away) move about 0.2 Å outwards.", "HSE06 often falls short in a gap this wide. DD-RSH-CAM, a hybrid whose exact exchange follows the crystal's screening in r²SCAN, puts the band edges 8.5 eV apart, by our DFT code and without spin–orbit coupling. In oxides that is often 0.5 eV or more too wide. With its edges in place of HSE06's, the same defects would give a p-type limit of 2.06 eV and an n-type limit of 0.89 eV. In our tests on four oxides and nitrides, published n-type limits lay within about 0.2 eV of DD-RSH-CAM's, and three p-type ones between the two hybrids'.", "O on Lu (3+), O on Lu (2+) and O on Al (3+) are left out, since each doesn't hold that charge here, and takes electrons from the valence band or from distant atoms. Lu on O (3−) and Lu on O (2−) are left out, since each doesn't hold that charge here, and gives electrons to the conduction band or to distant atoms. Whether a defect holds a charge was tested only in PBEsol or r²SCAN, so a state that is left out might be held with the Fermi level between r²SCAN's band edge and HSE06's. Both limits lie beyond r²SCAN's own band edges, so such a state could pin the Fermi level sooner. One of the runs for each of O on Lu (5−) and O on Al (5−) gave no usable energy, so a cheaper form may have been missed."]}, "run_times": {"this_property": ["Our DFT code, r²SCAN single point (80 atoms, 3×3×3 k-mesh): 28 s on 4 vCPUs (Intel Xeon 6975P-C).", "Our DFT code, HSE06 single point (80 atoms, 2×2×2 k-mesh): 4.0 min on 16 vCPUs (Intel Xeon).", "Our DFT code, r²SCAN single point with band energies (80 atoms, 3×3×3 k-mesh, bands at 4 k-points): 29 s on 4 vCPUs (AMD EPYC).", "Our DFT code, r²SCAN DFPT Γ-point phonons, permittivity and Born charges with their ground state (80 atoms, 3×3×3 k-mesh, further k-points of its own for the field's response): 3.8 min on 16 vCPUs (AMD EPYC).", "pydefect, finite-size charge corrections, 121 runs: 2 to 3 s each on 4 vCPUs, summing to 4.4 min.", "Our DFT code, r²SCAN DFPT permittivity and Born charges with their ground state (80 atoms, 3×3×3 k-mesh, further k-points of its own for the field's response): 50 s on 16 vCPUs (AMD EPYC).", "Our DFT code, RPA@r²SCAN dielectric matrix at one q-point with its ground state (80 atoms, 1 k-point, 3,513 empty bands, 100 eV screening cutoff): 4.3 min on 16 vCPUs (AMD EPYC).", "Our DFT code, DD-RSH-CAM single point (80 atoms, 2×2×2 k-mesh): 2.8 min on 16 vCPUs (AMD EPYC 9R45).", "Its runs, timed or not, include those on the perfect crystal, and any on an element, but not those behind its hull of competing phases."]}}